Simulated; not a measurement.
{"formula": "CaBi2Te4", "space_group": "R-3m", "property": "large polarons", "method": {"name": "r²SCAN+rVV10, by Fröhlich's model and Feynman's solution of it, from the band masses, the Born charges and the vibrations at Γ, with the response to a field in r²SCAN", "program": "dft", "known_error": "In our tests on six simple semiconductors and halides, the electrons' coupling lay within 20% of the value that follows from measurements in five (listed by Devreese, arXiv:cond-mat/0004497) and was half of it in CuCl (whose measured phonon we took from memory), and holes, edges of d or f bands and compounds of Pb, Bi or Po weren't tested."}, "notes": ["Spin–orbit coupling is left out. Where an edge is made of the levels of Bi or Te, other than s levels, it can change that carrier's mass severalfold, and the other values change with the mass.", "Masses are in electron masses, at the polar phonons' energy from each band edge, and α is the Fröhlich coupling. The model leaves out short-range forces, which can trap a carrier whatever its α.", "The remaining notes are on the crystal's structure and ground state.", "Without spin–orbit coupling, the gap in r²SCAN+rVV10 of a compound of Pb, Bi or Po can be far wider than the real one, as it is in PbTe and Bi₂Te₃.", "With spin–orbit coupling a gap in r²SCAN+rVV10 is usually too narrow, so it needn't be nearer the real one than the gap without."], "caution": "Some of these results are doubtful; see the notes after them.", "structure": {"cell": {"a": 4.423, "c": 42.693}, "sites": [["Ca", "3a", 0, 0, 0], ["Bi", "6c", 0, 0, 0.4251], ["Te", "6c", 0, 0, 0.1311], ["Te", "6c", 0, 0, 0.2898]], "relaxed_in": "r²SCAN+rVV10", "starting_structure": "a calculated one, made by putting other elements into a structure from the Materials Project or the Crystallography Open Database and relaxing it with the learned potential PET-OMat"}, "values": {"electron_frohlich_coupling": 0.569, "electron_polaron_binding_meV": 8.9, "electron_polaron_mass_m_e": 0.2, "hole_frohlich_coupling": 0.793, "hole_polaron_binding_meV": 12, "hole_polaron_mass_m_e": 0.41, "mean_longitudinal_polar_phonon_meV": 15}, "ground_state": {"method": "r²SCAN+rVV10", "program": "dft", "energy_above_hull_meV_per_atom": 23, "magnetic_order": "none"}, "notes_on_the_results": {"notes": ["ε∞ is 13.91 and ε₀ is 36.7, and 1/ε∞ − 1/ε₀, as a mean over directions, is 0.0430. The longitudinal polar modes that screen most lie between 9 and 26 meV. One mean stands for them only roughly.", "Electrons, at Γ: the conductivity mass is 0.17, and α uses ⟨√m⟩² = 0.20. Summed over the polar modes, α is 0.57, and with a mean phonon of 15 meV the length √(ħ/2mω) is 35.5 Å. The polaron is bound by 8.9 meV, and its mass is 0.20. With the band's anisotropy, the coupling is taken to add to the polaron's mass as α = 0.67 would in a round band. By direction and band, the masses run from about 0.13 to 0.62 or more, so one mass stands for them only roughly.", "Holes, at Γ: the conductivity mass is 0.35, and α uses ⟨√m⟩² = 0.38. Summed over the polar modes, α is 0.79, and with a mean phonon of 15 meV the length √(ħ/2mω) is 25.7 Å. The polaron is bound by 12.3 meV, and its mass is 0.41. With the band's anisotropy, the coupling is taken to add to the polaron's mass as α = 0.88 would in a round band. By direction and band, the masses run from about 0.27 to 0.82 or more, so one mass stands for them only roughly.", "With so narrow a calculated gap, ε∞ and a light band's mass can be far off, and the polarons' values with them.", "Spin–orbit coupling closes the gap in r²SCAN+rVV10, so these values, which leave it out, may be far off."]}, "run_times": {"this_property": ["r²SCAN+rVV10 finite-difference Γ-point phonons with their ground state (7 atoms, 98 k-points): 67 s on 4 vCPUs (AMD EPYC 9R45).", "r²SCAN DFPT permittivity and Born charges with their ground state (7 atoms, 98 k-points, 392-point k-mesh for the density and further k-points of its own for the field's response): 2.1 min on 4 vCPUs (AMD EPYC 9R45).", "r²SCAN+rVV10 single point with band energies (7 atoms, 49 k-points, bands at 56 k-points): 18 s on 4 vCPUs (AMD EPYC).", "Together these used 14 vCPU-minutes."]}}